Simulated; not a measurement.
{"formula": "Ag2AuIn", "space_group": "I-4m2", "property": "Mössbauer parameters", "of": {"nucleus": "197Au"}, "method": {"name": "r²SCAN", "program": "dft", "known_error": "Those of linear gold(I) were 11 to 38% too small, and those of square-planar gold(III) up to 1.9 mm/s off, most of all where the measured one is near zero."}, "notes": ["Spin–orbit coupling is left out, which can move the gradients at and beside Au and In. In our tests it moved some heavy elements' by next to nothing, and Bi's in Bi₂Se₃ by over half."], "values": {"sites": {"Au": {"isomer_shift_mm_per_s": null, "quadrupole_splitting_mm_per_s": 0.19, "Vzz_1e21_V_per_m2": 1.79, "asymmetry": 0, "Vzz_axis": "along c"}}}, "structure": {"cell": {"a": 4.292, "c": 7.965}, "sites": [["Ag", "2a", 0, 0, 0], ["Ag", "2c", 0, 0.5, 0.25], ["Au", "2b", 0, 0, 0.5], ["In", "2d", 0, 0.5, 0.75]], "relaxed_in": "r²SCAN", "starting_structure": "a calculated one from the Alexandria database"}, "ground_state": {"method": "r²SCAN", "program": "dft", "energy_above_hull_meV_per_atom": 28, "magnetic_order": "none"}, "notes_on_the_results": {"notes": ["The parameters are for atoms at rest. Velocities are for the γ ray of 77.3 keV. The splitting has the sign of eQVzz, for the ground level's tabulated quadrupole moment Q of +547 mb (Stone, IAEA, INDC(NDS)-0833, 2021).", "At Au the isomer shift comes out as +1.76 mm/s.", "At Au, a coarser mesh of k-points changes the quadrupole splitting by 0.01 mm/s.", "By Löwdin's projections in the DFT code, Au's d orbitals hold 9.72 electrons, and dxy + dx²−y² − (dxz + dyz)/2 − dz² is +0.02, with z along the axis of Vzz. These counts move charge from anions to cations, so they compare only between sites with like neighbours, and to about 0.03 electron. A positive imbalance makes Vzz more positive, but uneven p orbitals, which aren't counted, often outweigh it.", "The isomer shift is against a source in Pt, from the density at the nucleus by a straight line that is fitted to the measured shifts of 12 sites. It misses those by nearly a fifth of their range, so the shift isn't given as a value."]}, "run_times": {"this_property": ["r²SCAN single point with electric field gradients (4 atoms, 16,000 k-points): 2.2 min on 4 vCPUs (Intel Xeon).", "r²SCAN single point with electric field gradients on a coarser k-mesh as a check (4 atoms, 5,488 k-points): 46 s on 4 vCPUs (Intel Xeon).", "r²SCAN single point (4 atoms, 15×15×15 k-mesh): 59 s on 4 vCPUs (Intel Xeon).", "Together these used 16 vCPU-minutes."]}}